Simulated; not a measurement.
{"formula": "Ca2MgAs2", "space_group": "Cmc2_1", "property": "point defect", "of": {"defect": "Ca on Mg's site"}, "method": {"name": "DD-RSH-CAM supercell at one k-point, with the atoms held where r²SCAN+rVV10 left them after a search in PBEsol, and corrected for its size", "program": "VASP 6.6.1, with our DFT code for the band gap and the permittivities, and pydefect 0.10.1 for the correction"}, "notes": ["Charges from +2 to −2 were calculated, in a supercell of 50 atoms whose images lie 11.0 Å apart. There, at one mean-value k-point, away from Γ, VASP relaxed 15 defect structures with PBEsol, and then, with r²SCAN+rVV10, the best at each charge that the defect held. A relaxation stops, often at its first step in the second functional, once it is predicted to gain under 4 meV more in the first or 8 meV in the second, and that gain is counted. One that runs out of steps may have up to 50 meV left. The size correction (after Kumagai and Oba) uses a static permittivity of 14.3 to 15.1 by axis.", "An electron that might trap itself beside it wasn't sought. Only the nearest neighbours are listed, so longer bonds may be left out.", "The remaining notes are on the crystal's structure and ground state.", "The gap in r²SCAN+rVV10 is typically 20 to 30% too narrow, by our tests."], "values": {"host_band_gap_eV": 2.09, "stable_charges": [0], "transition_levels": []}, "structure": {"cell": {"a": 4.284, "b": 16.198, "c": 7.205}, "sites": [["Ca", "4a", 0, 0.0345, 0], ["Ca", "4a", 0, 0.2013, 0.3364], ["Mg", "4a", 0, 0.4022, 0.157], ["As", "4a", 0, 0.1767, 0.7513], ["As", "4a", 0, 0.4383, 0.7918]], "relaxed_in": "r²SCAN+rVV10", "starting_structure": "a calculated one, made by putting other elements into a structure from the Materials Project or the Crystallography Open Database and relaxing it with the learned potential PET-OMat"}, "ground_state": {"method": "r²SCAN+rVV10", "program": "our DFT code", "energy_above_hull_meV_per_atom": 0, "magnetic_order": "none"}, "notes_on_the_results": {"notes": ["VASP then ran DD-RSH-CAM on two of the defect's structures and on the perfect cell, with the atoms held. Those are the states that were stable in r²SCAN or might become so, and the hybrid hasn't tested any other charge. The valence-band top is the perfect cell's highest level, moved by r²SCAN's step from its k-point to the true top, and the gap of 2.1 eV is DD-RSH-CAM's by our DFT code. DD-RSH-CAM's share of exact exchange falls from 100% at short range to 13% at long range, which is the inverse of the crystal's electronic permittivity, and is half way between at 0.4 Å.", "The defect is neutral at every Fermi level, with no level found in the gap. No positive state was found to be stable in the gap. No negative state was found to be stable in the gap (though the crossing (0/−1) lies only 0.44 eV inside the conduction band).", "Counting from the valence-band top, the study from r²SCAN+rVV10's energies, in HSE06's gap of 1.9 eV, has no level in the gap.", "At a charge of 0, it has 4 As at 2.72 to 2.87 Å, where Mg had 4 As at 2.58 to 2.76 Å."], "on_the_method": {"known_error": "This sort of defect wasn't checked systematically, but donors' levels deeper than 0.1 eV were 0.4 eV from measured ones on average, and anion vacancies' 0.2 eV."}}, "run_times": {"this_property": ["Our DFT code, r²SCAN DFPT permittivity and Born charges with their ground state (10 atoms, 60 k-points, further k-points of its own for the field's response): 27 s on 16 vCPUs (AMD EPYC).", "Our DFT code, RPA@r²SCAN dielectric matrix at one q-point with its ground state (10 atoms, 4 k-points, 1,043 empty bands, 150 eV screening cutoff): 26 s on 16 vCPUs (AMD EPYC).", "Our DFT code, DD-RSH-CAM single point (10 atoms, 48 k-points): 48 s on 16 vCPUs (AMD EPYC).", "Our DFT code, DD-RSH-CAM's screened stand-in single point with band energies (10 atoms, 48 k-points, bands at 2 k-points): 56 s on 16 vCPUs (AMD EPYC).", "Our DFT code, r²SCAN single point, 2 runs (10 atoms): 10 s (48 k-points) and 23 s (162 k-points) on 4 vCPUs (AMD EPYC).", "Our DFT code, r²SCAN single point with band energies, 4 runs (10 atoms, 48 k-points): from 9 s (bands at 7 k-points) to 32 s (bands at 67 k-points) on 4 vCPUs (AMD EPYC), summing to 66 s.", "Our DFT code, HSE06 single point with band energies (10 atoms, 48 k-points, bands at 2 k-points): 75 s on 16 vCPUs (AMD EPYC).", "Our DFT code, r²SCAN single point with band energies (10 atoms, 80 k-points, bands at 4 k-points): 14 s on 4 vCPUs (AMD EPYC).", "Our DFT code, r²SCAN DFPT Γ-point phonons, permittivity and Born charges with their ground state (10 atoms, 60 k-points, further k-points of its own for the field's response): 41 s on 16 vCPUs (AMD EPYC).", "pydefect, finite-size charge corrections, 15 runs: 2 to 3 s each on 4 vCPUs, summing to 32 s.", "Its runs, timed or not, include those on the perfect crystal, and the semilocal search for the defect's structures."]}}